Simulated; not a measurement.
{"formula": "NaGe6As6", "space_group": "C2/m", "property": "orbital make-up of the electronic states", "method": {"name": "r²SCAN, with Löwdin's projections of the states", "program": "our DFT code", "known_error": "In our tests on 61 crystals, our DFT code and VASP agreed within 0.05 eV on a centre and 1 point on a share nine times in ten, but another choice of orbitals often changes a share by 10 to 60% of itself, and typically moves a centre by 0.1 eV, or by 0.3 for an early metal's d and 0.7 for a metal's p."}, "notes": ["Our DFT code projects the states on free atoms' orbitals, made orthogonal by Löwdin's method, and our own script averages over energy, so counts and shares are approximate.", "A shell's centre is the mean energy of the middle 80% of its filled states, over all its element's atoms, and its marks are the means around their 10% and 90% points. Its count includes its share of the bonds, so a formally empty shell has one too.", "Energies are from the Fermi level, and states are counted down to −17 eV. A shell may have gaps between its marks, so its centre is a mean and needn't be a level. Weight in a distant band can pull a mark far out, and the centre too.", "Densities of states are of both spins, and are converged to about 5%, except beside narrow peaks and in dips. Those at the Fermi level are averaged over about 0.1 eV, so beside a steep edge they take in its tail.", "The rest of the states lies in shells that aren't named, such as most elements' outer s, or in no orbital, as between the atoms. Most metals' empty p shells aren't projected on, so their neighbours' counts and shares take in part of that weight."], "structure": {"cell": {"a": 22.152, "b": 3.817, "c": 7.437, "beta": 93.8}, "sites": [["Na", "2a", 0, 0, 0], ["Ge", "4i", 0.0536, 0, 0.4694], ["Ge", "4i", 0.3194, 0, 0.3315], ["Ge", "4i", 0.3184, 0, 0.6694], ["As", "4i", 0.1173, 0, 0.7567], ["As", "4i", 0.2201, 0, 0.1587], ["As", "4i", 0.4287, 0, 0.7324]], "relaxed_in": "r²SCAN", "starting_structure": "a calculated one from the Materials Project"}, "values": {"filled_shells": {"Ge 4s": {"electrons_per_atom": 1.4, "centre_eV": -9.99, "lower_mark_eV": -14.0, "upper_mark_eV": -5.1}, "Ge 4p": {"electrons_per_atom": 2.5, "centre_eV": null, "lower_mark_eV": null, "upper_mark_eV": -2.6}, "As 4s": {"electrons_per_atom": 1.7, "centre_eV": -11.78, "lower_mark_eV": -14.1, "upper_mark_eV": -5.8}, "As 4p": {"electrons_per_atom": 3.5, "centre_eV": -4.23, "lower_mark_eV": -8.5, "upper_mark_eV": -2.4}}, "states_at_the_fermi_level_per_eV_per_atom": 0.32, "mean_states_per_eV_per_atom_in_ranges_from_the_fermi_level": {"−1.5 to 0 eV": 0.052, "−0.3 to 0 eV": 0.24, "0 to 0.3 eV": 0.44, "0 to 1.5 eV": 0.52}, "shares_at_the_fermi_level_percent": {"As 4p": 40, "Ge 4s": 24, "Ge 4p": 21, "As 4s": 6, "the rest": 8}, "states_at_the_fermi_level_per_eV_per_atom_of_its_element": {"Ge 4s": 0.17, "Ge 4p": 0.15, "As 4s": 0.045, "As 4p": 0.28}}, "ground_state": {"method": "r²SCAN", "program": "our DFT code", "energy_above_hull_meV_per_atom": 40, "magnetic_order": "none"}, "notes_on_the_results": {"notes": ["Part of Ge 4p lies far down, among the s bands, which pull its lower mark down to −12.2 eV, and can pull its centre too, which comes out at −5.33 eV, so neither is given as a value.", "Within 1.5 eV of the Fermi level the density of states, per eV and atom and averaged over about 0.1 eV, is highest (0.59) at +1.40 eV. Unaveraged, it is under 0.002, as in a gap or a very light band, from about −1.45 to −0.45 eV.", "The remaining notes are on the crystal's structure and ground state.", "The ground state's Fermi level lies about 0.5 eV above a gap of about 1.0 eV, with 1 electron between them for every 13 atoms."]}, "run_times": {"this_property": ["Our DFT code, r²SCAN single point with density of states (13 atoms, 500 k-points, 2,916-point k-mesh for the density of states): 2.9 min on 16 vCPUs (AMD EPYC)."]}}